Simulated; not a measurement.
{"formula": "ZrS2", "space_group": "P-3m1", "property": "one free layer's structure and bands, and the energy to peel it off the crystal", "method": {"name": "r²SCAN+rVV10, with HSE06 for the gap that is marked so", "program": "dft", "known_error": "In our tests its exfoliation energies lay within the wide scatter of measurements for three crystals and 35% under the one measurement for a fourth, the gaps of 11 monolayers were on average a fifth narrower than tunnelling spectra give on a substrate (which itself narrows them), and the ionisation energies of three dichalcogenides were within 0.15 eV of the usual values on a substrate, so that with the narrow gaps their affinities came out 0.4 to 0.6 eV too large, while wide-gap BN's ionisation energy was 1.5 eV too small. Those tests were all without HSE06."}, "notes": ["The layer's values leave out spin–orbit coupling.", "The shortest contact between the crystal's layers is S–S.", "The layer was relaxed with about 14 Å of vacuum between its images, keeping its symmetry, and wasn't tested for distortions or unstable vibrations. Its cell is converged to about 0.3% by its stress, with any steps made between relaxations in fixed cells.", "The space group and the ground state are the bulk crystal's, as are the sizes of the errors in the later notes, though their warnings about the method hold for the layer too.", "The remaining notes are on the crystal's structure and ground state.", "The gap in r²SCAN+rVV10 is typically 20 to 30% too narrow, by our tests."], "caution": "Some of these results are doubtful; see the notes after them.", "values": {"exfoliation_energy_meV_per_Å2": 17.8, "exfoliation_energy_meV_per_atom": 69, "layer_band_gap_eV": 1.52, "layer_gap_is_direct": false, "layer_least_direct_gap_eV": 2.02, "layer_valence_top_at": "Γ", "layer_conduction_bottom_at": "M", "layer_band_gap_hse06_eV": 2.02, "layer_ionisation_energy_eV": 6.79, "layer_electron_affinity_eV": 5.27, "layer_magnetic_order": "none", "layer_thickness_between_outermost_nuclei_Å": 2.88, "layer_strain_when_freed_percent": 0.0, "layer_spacing_in_the_crystal_Å": 5.86, "shortest_contact_between_layers_Å": 3.65}, "structure": {"free_layer": {"layer_group_in_its_standard_setting": "p-3m1", "cell": {"a": 3.674, "b": 3.674, "gamma": 120.0}, "columns": ["element", "x", "y", "height_Å"], "atoms": [["Zr", 0.0, 0.0, 0.0], ["S", 0.3333, 0.6667, -1.442], ["S", 0.6667, 0.3333, 1.442]], "relaxed_in": "r²SCAN+rVV10"}, "bulk_crystal": {"cell": {"a": 3.674, "c": 5.86}, "sites": [["Zr", "1a", 0, 0, 0], ["S", "2d", "1/3", "2/3", 0.2462]], "relaxed_in": "r²SCAN+rVV10", "starting_structure": "a calculated one from the Materials Project"}}, "ground_state": {"method": "r²SCAN+rVV10", "program": "dft", "energy_above_hull_meV_per_atom": 0, "magnetic_order": "none"}, "notes_on_the_results": {"notes": ["Where the edges lie is less sure than the gap, since other valleys may come close.", "In HSE06, by the DFT code, at the same positions and without spin–orbit coupling, the layer's gap is 2.02 eV, indirect by 0.58 eV. The crystal's gap in HSE06 is 1.67 eV."]}, "run_times": {"this_property": ["r²SCAN+rVV10 single point, 7 runs (3 atoms): from 2 s to 7 s (both of those: 180 k-points) on 4 vCPUs, summing to 31 s.", "r²SCAN+rVV10 relaxation in a fixed cell, 2 runs (3 atoms, 36 k-points, cell with vacuum): 12 s (5 steps) and 21 s (3 steps) on 4 vCPUs.", "r²SCAN+rVV10 single point with band energies, 2 runs (3 atoms, 36 k-points, cell with vacuum): 4 s (bands at 8 k-points) and 12 s (bands at 38 k-points) on 4 vCPUs.", "HSE06 single point with band energies, 2 runs (3 atoms, bands at 3 k-points): 39 s (288 k-points) and 72 s (72 k-points, cell with vacuum) on 16 vCPUs.", "Together these used 35 vCPU-minutes."]}}